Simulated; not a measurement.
{"formula": "Ca3GeO", "space_group": "Pm-3m", "property": "point defect", "of": {"defect": "interstitial O"}, "method": {"name": "r²SCAN supercell at one k-point, searched from several starting structures in PBEsol, corrected for its size, and set against HSE06's band edges", "program": "VASP 6.6.1, with our DFT code for the band edges and the permittivity, and pydefect 0.10.1 for the correction", "known_error": "This sort of defect wasn't checked systematically, but donors' levels deeper than 0.1 eV were 0.4 eV from measured ones on average, and anion vacancies' 0.6 eV; formation energies were 0.5 eV off for Schottky and Frenkel pairs, nearly all in halides, and a like calculation of neutral oxygen vacancies was 0.8 eV off."}, "notes": ["O₂ is taken as no richer than at 1000 K and 1 bar, and all else is at 0 K.", "Only its likeliest places were calculated, so a lower one may have been missed. Only the nearest neighbours are listed, so longer bonds may be left out.", "The remaining notes are on the crystal's structure and ground state.", "A measured crystal that otherwise matches it is reported with a distortion to a lower symmetry, which the calculated one lacks."], "caution": "Some of these results are doubtful; see the notes after them.", "structure": {"cell": {"a": 4.705}, "sites": [["Ca", "3c", 0, 0.5, 0.5], ["Ge", "1a", 0, 0, 0], ["O", "1b", 0.5, 0.5, 0.5]], "relaxed_in": "r²SCAN", "starting_structure": "a calculated one from the Materials Project"}, "values": {"host_band_gap_eV": 0.49, "stable_charges": [0], "further_charges_may_be_stable": true, "transition_levels": [], "formation_energy_with_fermi_level_at_valence_band_top_eV": {"0": 2.18, "-1": 2.91, "-2": 3.92}, "formation_energy_with_fermi_level_in_mid_gap_eV": 2.18, "growth_for_these_energies": {"favours_the_defect": "most", "chemical_potentials_from_elements_at_0_K_eV": {"O": -5.68}, "in_equilibrium_with": ["solid CaO from the Materials Project", "solid CaGe from the Materials Project"]}, "opposite_growth": {"chemical_potentials_from_elements_at_0_K_eV": {"O": -6.54}, "in_equilibrium_with": ["elemental Ca", "solid Ca₂Ge from the Materials Project"], "adds_to_formation_energy_eV": 0.85}}, "ground_state": {"method": "r²SCAN", "program": "our DFT code", "energy_above_hull_meV_per_atom": 0, "magnetic_order": "none"}, "notes_on_the_results": {"notes": ["Charges from 0 to −2 were calculated, in a supercell of 50 atoms whose images lie 10.5 Å apart. There, at one mean-value k-point, away from Γ, VASP relaxed nine defect structures with PBEsol, and then, with r²SCAN, the best at each charge that the defect held. A relaxation stops, often at its first step in the second functional, once it is predicted to gain under 4 meV more in the first or 8 meV in the second, and that gain is counted. One that runs out of steps may have up to 50 meV left. The size correction (after Kumagai and Oba) uses a static permittivity of 31, from our DFT code's perturbation theory with r²SCAN. That functional gives this crystal a direct gap of only 0.24 eV, so the permittivity is a rough one, from a coarse k-mesh that avoids the points of high symmetry.", "Aligned by the mean electrostatic potential, HSE06's valence-band top lies 0.14 eV below r²SCAN's, and its conduction-band bottom 0.12 eV above r²SCAN's, whose gap is 0.23 eV with the supercell's settings. Unless it is said below, a deep level stays put while those edges move, so its depth changes by that edge's shift.", "The defect is neutral at every Fermi level, with no level in the gap. No negative state was found to be stable in the gap (though the crossing (0/−1) lies only 0.25 eV inside the conduction band).", "At a charge of 0, it has 1 Ge at 2.03 Å and 4 Ca at 2.32 to 2.35 Å.", "At a charge of −2 it or the atoms near it can rearrange, but the best such structure that was found misses being stable by 0.77 eV where it comes nearest: it has 5 Ca at 2.07 to 2.51 Å.", "From its element at 0 K, whatever else that would form, it costs 5.68 eV less.", "No run was made at a positive charge, since the search stops where PBEsol shows no level of the defect's own for more holes, so such a state isn't ruled out.", "Another form of this crystal is 2 meV per atom lower, so this one may be unstable to a distortion that this supercell can't hold.", "The remaining notes are on the crystal's structure and ground state.", "In r²SCAN, a gap as narrow as this crystal's is often half the real one, or less."]}, "run_times": {"this_property": ["Our DFT code, r²SCAN single point (5 atoms, 5×5×5 k-mesh): 4 s on 4 vCPUs (AMD EPYC).", "Our DFT code, HSE06 single point (5 atoms, 128 k-points): 9 s on 16 vCPUs (AMD EPYC).", "Our DFT code, HSE06 single point with band energies (5 atoms, 128 k-points, bands at 2 k-points): 20 s on 16 vCPUs (AMD EPYC).", "Our DFT code, r²SCAN single point with band energies (5 atoms, 256 k-points, bands at 4 k-points): 6 s on 4 vCPUs (AMD EPYC).", "Our DFT code, r²SCAN DFPT permittivity and Born charges with their ground state (5 atoms, 5×5×5 k-mesh): 36 s on 4 vCPUs (AMD EPYC).", "Our DFT code, r²SCAN DFPT Γ-point phonons with their ground state (5 atoms, 5×5×5 k-mesh): 2.2 min on 4 vCPUs (AMD EPYC).", "pydefect, finite-size charge corrections, 6 runs: 2 to 3 s each on 4 vCPUs (AMD EPYC), summing to 15 s.", "Its runs, timed or not, include those on the perfect crystal, and any on an element, but not those behind its hull of competing phases."]}}